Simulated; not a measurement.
{"formula": "CaY6Se8", "space_group": "Fm-3m", "property": "orbital make-up of the electronic states", "method": {"name": "r²SCAN+rVV10, with Löwdin's projections of the states", "program": "our DFT code", "known_error": "In our tests on 61 crystals, our DFT code and VASP agreed within 0.05 eV on a centre and 1 point on a share nine times in ten, but another choice of orbitals often changes a share by 10 to 60% of itself, and typically moves a centre by 0.1 eV, or by 0.3 for an early metal's d and 0.7 for a metal's p."}, "notes": ["Our DFT code projects the states on free atoms' orbitals, made orthogonal by Löwdin's method, and our own script averages over energy, so counts and shares are approximate.", "A shell's centre is the mean energy of the middle 80% of its filled states, over all its element's atoms, and its marks are the means around their 10% and 90% points. Its count includes its share of the bonds, so a formally empty shell has one too.", "Energies are from the Fermi level, and states are counted down to −17 eV. A shell may have gaps between its marks, so its centre is a mean and needn't be a level. Weight in a distant band can pull a mark far out, and the centre too.", "Densities of states are of both spins, and are converged to about 5%, except beside narrow peaks and in dips. Those at the Fermi level are averaged over about 0.1 eV, so beside a steep edge they take in its tail.", "The rest of the states lies in shells that aren't named, such as most elements' outer s, or in no orbital, as between the atoms. Most metals' empty p shells aren't projected on, so their neighbours' counts and shares take in part of that weight.", "The empty d shell of Ca is projected on for the shares, and not for the counts.", "The d shells of Ca and Y are wide enough to take in part of the neighbours' states, so their weight in the filled states and at the Fermi level can be too high.", "These states are calculated without spin–orbit coupling, which would split Se 4p."], "values": {"filled_shells": {"Y 4d": {"electrons_per_atom": 2.1, "centre_eV": null, "lower_mark_eV": null, "upper_mark_eV": -0.4}, "Se 4p": {"electrons_per_atom": 4.7, "centre_eV": -4.63, "lower_mark_eV": -6.0, "upper_mark_eV": -3.3}}, "states_at_the_fermi_level_per_eV_per_atom": 0.24, "mean_states_per_eV_per_atom_in_ranges_from_the_fermi_level": {"−1.5 to 0 eV": 0.18, "−0.3 to 0 eV": 0.22, "0 to 0.3 eV": 0.31, "0 to 1.5 eV": 0.55}, "shares_at_the_fermi_level_percent": {"Y 4d": 80, "Se 4p": 11, "Ca 3d": 3, "the rest": 7}, "states_at_the_fermi_level_per_eV_per_atom_of_its_element": {"Ca 3d": 0.094, "Y 4d": 0.49, "Se 4p": 0.051}}, "structure": {"cell": {"a": 11.459}, "sites": [["Ca", "4a", 0, 0, 0], ["Y", "24d", 0, 0.25, 0.25], ["Se", "8c", 0.25, 0.25, 0.25], ["Se", "24e", 0.2537, 0, 0]], "relaxed_in": "r²SCAN+rVV10", "starting_structure": "a calculated one from the Alexandria database"}, "ground_state": {"method": "r²SCAN+rVV10", "program": "our DFT code", "energy_above_hull_meV_per_atom": 14, "magnetic_order": "none"}, "notes_on_the_results": {"notes": ["Part of Y 4d lies far down, among the s bands, which pull its lower mark down to −11.3 eV, and can pull its centre too, which comes out at −4.20 eV, so neither is given as a value.", "Within 1.5 eV of the Fermi level the density of states, per eV and atom and averaged over about 0.1 eV, is highest (0.87) at +1.35 eV. Within 1.5 eV of the Fermi level it is lowest (0.029) at the lower end of that range."]}, "run_times": {"this_property": ["Our DFT code, r²SCAN+rVV10 single point with density of states, 2 runs (15 atoms, 6×6×6 k-mesh, 10×10×10 k-mesh for the density of states): 22 to 31 s each on 16 vCPUs (AMD EPYC).", "Of these, the runs added for the analysis of the shells (methods run: r²SCAN+rVV10) used 5.9 vCPU-minutes.", "Of these, the runs added for the analysis of the Fermi level (methods run: r²SCAN+rVV10) used 8.3 vCPU-minutes.", "A calculation may also rest on runs that weren't added for it."]}}